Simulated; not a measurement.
{"fragment": "C2H5", "formula": "C2H5", "covered_by": "Me-amd*, 4 in the cell, or 2.5 a nm²", "abbreviations": {"Me-amd": "N,N'-dimethylacetamidinate, C4H9N2"}, "face": "Rh(111)", "about": "Part of a network of reactions for the thermal atomic layer deposition of Rh on itself. The slab was cut from the crystal at rev-vdW-DF2's lattice (a = 3.811 Å), and is 6.6 Å thick, with its lowest 50% of atoms held. In rev-vdW-DF2's tests of this slab with Cl, CO and an adatom, a finer k-mesh than the energies' moved an energy of adsorption by up to 0.01 eV (0.6%), a wider cell (where the site was the same) by 0.04 eV (2.1%), and more held layers by 0.06 eV (3.0%), where the percentages are of those energies' mean size. The clean slab has no moment in rev-vdW-DF2, but r²SCAN+rVV10 has a magnetic state that is 3 meV an atom lower, which isn't used.", "method": "Plane-wave PAW DFT in our DFT code. rev-vdW-DF2 made the structures and vibrations, from starts that learned potentials proposed, and r²SCAN+rVV10, optB88-vdW and RPBE are single points on those structures. optB88-vdW is close kin to rev-vdW-DF2, so their agreement shows little. RPBE has no dispersion, so it binds large fragments too weakly, to the slab and to each other. A star marks what is adsorbed. Energies are electronic, with no zero-point energy unless they say so. PET-MAD ran with D3 dispersion. The slab is Rh100, with its lowest 50 atoms held, in a cell of 1.57 nm² by 25 Å, with a dipole correction. Its k-mesh is 2×2 shifted for structures and 3×3 for energies, which are extrapolated from a Gaussian smearing of 0.2 eV. Each energy had a search for lower electronic states. rev-vdW-DF2's also tested for a magnet, and the other methods have spin only where it found one. In a bond or a structure the slab's atoms are marked (s) and the layer's (l), and z is from the slab's highest atom under the layer alone. Atoms count as bonded within 1.22 times the sum of their covalent radii plus 0.1 Å, and hollows of different stacking aren't told apart. Wavenumbers are with the slab held still, so by the reduced mass the stretch of a bond to one of its atoms is too low, by up to about half where that atom is much the lighter. The layer is held still too, so the stretch of a heavy atom's bond to one of its light atoms can be several times too low. The layer's copies are spectators, and whatever the equation names is added to them. Every structure has that same count, which stay whole on the slab but are arranged anew, and its energy is taken against the layer alone, as its own search arranged it, which needn't be the lowest way. What is added can squeeze the spectators into the rest of a small cell, which can cost more than on a wide face at this coverage. Only a metal atom that is added, bare or in a complex, may bond to spectators, and not if one of its ligands is their like. Any other bond to one counts as another species, and so as another step. Whether such a layer would form, or last at a process's temperature, isn't tested here.", "the_layer_alone_in_rev-vdW-DF2": {"copies_by_their_bonds": {"N to 1 Rh (×2)": 4}}, "known_errors": ["Against 9 binding energies of H, O and small molecules on Ru, Rh and Ir, derived from measurements, the mean absolute error was 0.33 eV (29% of the mean size) in rev-vdW-DF2, 0.49 (43%) in r²SCAN+rVV10, 0.33 (29%) in optB88-vdW and 0.29 (25%) in RPBE. In rev-vdW-DF2, all of them were too strong. RPBE's error is mostly that of NH₃ and two alkanes, which it binds too weakly or not at all. In rev-vdW-DF2, 7 differences between them of over 0.2 eV (0.61 on average) were 25% off, and 100% had the right sign. So rev-vdW-DF2 missed our pass mark (0.2 eV and 25%, with differences under 50% off and 85% right in sign). Trends between faces are barely tested. No measured case had a halogen, a precursor or a large ligand, or was on Mo or a compound.", "That check is of clean faces. Among spectators only two values were checked, water's binding among O on Ru and CO's barrier to burning among O on Rh (with 0.44 of a layer, against the measured 0.5), and the mean absolute error was 0.18 eV (20% of the mean size) in rev-vdW-DF2, 0.33 (37%) in r²SCAN+rVV10, 0.18 (21%) in optB88-vdW and 0.27 (30%) in RPBE. These are too few for a pass.", "A lower arrangement may exist. A fragment that is no step's reactant has seldom had such a start.", "Of 161 random states and tops on covered faces, a search twice as long from another seed found one lower by over 0.1 eV for 29 (18%), by 1.12 eV at most, and only a higher one for 25. It found one for 1 of the 2 that had none.", "In 14 random cases with no spin in the narrower cells, VASP's r²SCAN+rVV10 gave the saddles' heights over their two ends within 0.008 eV of this program's on average (1.0% of their mean size), and 0.04 eV at worst."], "search": "The learned potential PET-MAD relaxed 73 starts, and then 32 changes to the lowest. Some were set aside, as a spectator broke up (8 starts); it broke up (3 starts). Another learned potential relaxed the lowest again. DFT relaxed 4 of the proposed structures.", "reaction": "2 CH4(g) → C2H5* + 1.5 H2(g)", "its_energy_eV": {"covered": {"rev-vdW-DF2": 0.99, "r²SCAN+rVV10": 0.99, "optB88-vdW": 0.91, "RPBE": 2.16, "range": "1.25 eV, 99% of their mean size (0.08 eV without RPBE)", "signs": "agree"}, "clean": {"rev-vdW-DF2": 0.95, "r²SCAN+rVV10": 0.95, "optB88-vdW": 0.91, "RPBE": 1.75}}, "rise_from_the_clean_face_eV": {"rev-vdW-DF2": 0.05, "r²SCAN+rVV10": 0.04, "optB88-vdW": 0.0, "RPBE": 0.42, "range": "0.42 eV, 329% of their mean size (0.05 eV without RPBE)", "signs": "too near zero to tell"}, "in_rev-vdW-DF2": {"bonded": "C to 1 Rh", "bonded_on_the_clean_face": "C to 1 Rh", "bonds_to_the_slab_Å": {"C1–Rh(s)": [2.11]}, "own_bonds_Å": {"C1–H2": 1.1, "C1–H3": 1.12, "C1–C4": 1.52, "C4–H5": 1.11, "C4–H6": 1.11, "C4–H7": 1.1}, "bader_charge_e": -0.18, "bader_charges_e": {"C1": -0.12, "H2": 0.01, "H3": -0.03, "C4": 0.02, "H5": -0.01, "H6": -0.04, "H7": -0.01}, "work_function_eV": {"the_layer_alone": 3.09, "with_it": 3.09}, "wavenumbers_cm-1": "66 107 159 202 246 407 583 859 908 983 1108 1186 1328 1358 1406 1414 2753 2843 2903 2964 2992", "to_the_nearest_spectators_Å": ["H2–N(l) 2.45", "H7–H(l) 2.49", "H5–H(l) 2.51"], "structure_Å": "C1 0.00 0.00 2.00; H2 -1.02 -0.09 2.42; H3 0.45 -1.02 2.03; C4 0.87 0.96 2.80; H5 1.89 1.02 2.39; H6 0.95 0.63 3.86; H7 0.46 1.98 2.79; Rh(s) -0.37 0.59 0.01; N(l) -3.22 0.89 2.02; H(l) 2.18 3.70 3.28; H(l) 3.86 0.12 3.67"}, "notes": ["Some of the clean face's values are from a cell of another width."], "run_times": ["a search for a fragment's layers with the learned potential PET-MAD (220 atoms): 6,507 s on 16 vCPUs (AMD EPYC).", "anneals by molecular dynamics, and relaxations with a learned potential, and not DFT (160 atoms): 91 s on one shared H100.", "relaxations with a learned potential, and not DFT, 2 runs (160 to 167 atoms): 2 s each on one shared H100.", "rev-vdW-DF2 relaxation of a slab in our DFT code, 8 runs (160 to 167 atoms): 304 to 680 s each on 16 vCPUs (AMD EPYC, Intel Xeon).", "rev-vdW-DF2 single point on a slab in our DFT code, with a search for lower electronic states, 3 runs (160 to 167 atoms): 145 to 1,406 s each on 16 vCPUs (AMD EPYC, Intel Xeon).", "a search for a fragment's poses with the learned potential PET-MAD (107 atoms): 349 s on 16 vCPUs (AMD EPYC).", "a search for a fragment's poses among spectators with the learned potential PET-MAD (167 atoms): 747 s on 16 vCPUs (Intel Xeon).", "r²SCAN+rVV10 single point on a slab in our DFT code, with a search for lower electronic states, 2 runs (160 to 167 atoms): 426 to 875 s each on 16 vCPUs (AMD EPYC, Intel Xeon).", "optB88-vdW single point on a slab in our DFT code, with a search for lower electronic states, 2 runs (160 to 167 atoms): 122 to 123 s each on 16 vCPUs (AMD EPYC).", "RPBE single point on a slab in our DFT code, with a search for lower electronic states, 2 runs (160 to 167 atoms): 91 to 175 s each on 16 vCPUs (AMD EPYC).", "rev-vdW-DF2 force constants of an adsorbate by finite differences in our DFT code, 2 runs (167 atoms): 703 to 891 s each on 16 vCPUs (AMD EPYC)."]}